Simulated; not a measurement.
{"formula": "LaCuMgS3", "space_group": "P2_1/m", "property": "surface energy and band edges", "of": {"face": "(1 0 0)", "termination": "S, with Mg at 0.73 Å beneath it as cut"}, "method": {"name": "r²SCAN on a slab, with HSE06 for the band edges that are marked so", "program": "dft", "known_error": "In our tests on ten faces, ionisation energies were on average 0.4 eV off in HSE06 and 0.8 in r²SCAN, and up to 1.1 and 1.7 too low (MgO), and seven faces' affinities 0.3 and 0.4 eV off on average, and up to 0.9 and 1.2; the surface energy is untested."}, "notes": ["The cut breaks 12.4 Mg–S (2.61 Å) bonds per nm², for the two new faces together.", "The slab is bare and stoichiometric. A learned potential (PET-OMat) chose its cut and starting positions, from which r²SCAN relaxed it, with its middle held. A reconstruction may have been missed.", "The remaining notes are on the crystal's structure and ground state.", "r²SCAN puts Cu's and Ag's filled d levels too high, so such a compound's gap is typically 0.6 to 1.1 eV too narrow, and can close."], "structure": {"cell": {"a": 7.75, "b": 3.856, "c": 8.383, "beta": 103.92}, "sites": [["La", "2e", 0.1933, 0.25, 0.2411], ["Cu", "2e", 0.0847, 0.25, 0.585], ["Mg", "2e", 0.662, 0.25, 0.1538], ["S", "2e", 0.1021, 0.25, 0.8639], ["S", "2e", 0.5645, 0.25, 0.8417], ["S", "2e", 0.7679, 0.25, 0.4789]], "relaxed_in": "r²SCAN", "starting_structure": "a calculated one from the Alexandria database", "slab": {"atoms": 36, "thickness_A": 22.6, "surface_cell": {"a": 3.86, "b": 8.38, "gamma": 90.0}}}, "values": {"surface_energy_J_per_m2": 0.58, "ionisation_energy_eV": 5.52, "electron_affinity_eV": 4.42, "ionisation_energy_hse06_eV": 6.09, "electron_affinity_hse06_eV": 4.34, "gap_at_face_eV": 1.1, "tensile_surface_stress_averaged_over_directions_N_per_m": -0.1, "outer_atoms_move_out_from_slab_middle_A": {"S": -0.05}}, "ground_state": {"method": "r²SCAN", "program": "dft", "energy_above_hull_meV_per_atom": 38, "magnetic_order": "none"}, "run_times": {"this_property": ["The learned potential PET-OMat, first guess at the structure, which DFT may not use (12 atoms): 8 s on 4 vCPUs (AMD EPYC).", "The learned potential PET-OMat, screening and relaxations of candidate slabs, 3 runs (at most 128 atoms): from 46 s (1 face) to 4.0 min (13 faces) on 16 vCPUs (AMD EPYC), summing to 5.9 min.", "r²SCAN relaxation in a fixed cell, 6 runs (cell with vacuum): from 11 s (24 atoms, 15 k-points, 4 steps) to 64 s (60 atoms, 12 k-points, 7 steps) on 16 vCPUs (Intel Xeon), summing to 3.5 min.", "r²SCAN single point, 7 runs: from 13 s (12 atoms, 54 k-points) to 36 s (24 atoms, 18 k-points, cell with vacuum) on 4 vCPUs (Intel Xeon), summing to 3.0 min.", "r²SCAN single point, 5 runs (cell with vacuum): from 15 s (36 atoms, 10 k-points) to 59 s (60 atoms, 24 k-points) on 16 vCPUs (Intel Xeon), summing to 2.4 min.", "r²SCAN single point with band energies, 3 runs (cell with vacuum): from 38 s (36 atoms, 18 k-points, bands at 26 k-points) to 1.8 min (60 atoms, 24 k-points, bands at 21 k-points) on 16 vCPUs (Intel Xeon), summing to 3.1 min.", "r²SCAN single point with band energies, 2 runs (12 atoms, bands at 1 k-point): 9 s (36 k-points) and 11 s (72 k-points) on 4 vCPUs (Intel Xeon).", "HSE06 single point with band energies (12 atoms, 72 k-points, bands at 2 k-points): 32 s on 16 vCPUs (Intel Xeon).", "HSE06 single point, 3 runs (cell with vacuum): from 49 s (24 atoms, 8 k-points) to 2.6 min (36 atoms, 10 k-points) on 16 vCPUs (Intel Xeon), summing to 4.5 min.", "Together these used 5.5 vCPU-hours.", "These runs were for 3 cuts of its faces together."]}}